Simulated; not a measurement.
{"formula": "GaAlBi", "space_group": "P-1", "property": "relaxed structure and formation energy", "method": {"name": "r²SCAN", "program": "our DFT code", "known_error": "On compounds other than oxides and halides in our tests, it missed measured formation enthalpies by 0.06 eV per atom and volumes by 1.6% on average. Its competing phases and elements may have used any of our builds. Put on one zero, their energies agreed within 0.13 meV per atom in nine of ten, but about one magnetic run in fifty ended in another state."}, "notes": ["The values with spin–orbit coupling rest on a further run, with no atom moved. All the others leave it out. In our tests on six compounds, our DFT code and VASP differed by 0.01 eV per atom on average in the coupling's effect on the formation energy.", "The hull is built from a list of measured and predicted phases of these elements, in the same method. Most of those were relaxed by a learned potential and then loosely by DFT, which in a few left the potential's cell as it was.", "Without spin–orbit coupling, which lowers free atoms of Tl, Pb, Bi and Po, the cohesive energy is too high.", "The states at the Fermi level are averaged over about 0.1 eV.", "The formation energy is relative to α-Ga, fcc Al and rhombohedral Bi.", "Our list of phases has no other structure of this formula, so none was compared."], "structure": {"cell": {"a": 4.842, "b": 4.729, "c": 6.748, "alpha": 87.86, "beta": 67.92, "gamma": 88.48}, "sites": [["Ga", "2i", 0.1981, 0.38, 0.0947], ["Al", "2i", 0.3001, 0.8878, 0.9044], ["Bi", "2i", 0.2814, 0.7431, 0.4787]], "relaxed_in": "r²SCAN", "before_relaxation": {"source": "a calculated one from the Alexandria database", "space_group": "P-1", "cell": {"a": 4.512, "b": 5.11, "c": 6.588, "alpha": 89.14, "beta": 72.43, "gamma": 85.89}, "sites": [["Ga", "2i", 0.1912, 0.396, 0.1054], ["Al", "2i", 0.2985, 0.9009, 0.8974], ["Bi", "2i", 0.2646, 0.7651, 0.4599]]}}, "values": {"formation_energy_eV_per_atom": 0.14, "energy_above_hull_meV_per_atom": 157, "cohesive_energy_eV_per_atom": 2.76, "band_gap_eV": 0.0, "states_at_fermi_level_per_eV_per_atom": 0.37, "unenhanced_sommerfeld_coefficient_mJ_per_K2_per_mol_of_atoms": 0.88, "density_g_per_cm3": 7.1, "volume_Å3_per_atom": 23.84, "magnetic_order": "none", "formation_energy_with_spin_orbit_eV_per_atom": 0.157, "band_gap_with_spin_orbit_eV": 0.0, "states_at_fermi_level_with_spin_orbit_per_eV_per_atom": 0.43, "dimensions_of_bonding": 3, "is_polar": false, "nearest_neighbours_Å": {"Ga–Al": 2.64, "Ga–Bi": 2.99}, "neighbours": {"Ga": "4 Al at 2.64 to 2.75 Å, 2 Ga at 2.87 and 2.95 Å and 2 Bi at 2.99 and 3.31 Å", "Al": "4 Ga at 2.64 to 2.75 Å, 2 Al at 2.89 and 2.94 Å and 2 Bi at 3.01 and 3.12 Å", "Bi": "2 Ga at 2.99 and 3.31 Å, 2 Al at 3.01 and 3.12 Å and 4 Bi at 3.16 to 3.54 Å"}, "lowest_mixture_of_other_formulas": [{"formula": "GaBi", "space_group": "F-43m", "share_of_atoms": 0.667, "formation_energy_eV_per_atom": -0.025, "structure_is_from": "the Materials Project"}, {"formula": "Al", "share_of_atoms": 0.333}], "energy_above_that_mixture_meV_per_atom": 157}, "notes_on_the_results": {"notes": ["DFT reaches this structure both by itself and after a learned potential has taken the relaxation's first steps. No distortion of lower symmetry was looked for, except any that an order of spins or orbitals brings, so the crystal may be unstable against one.", "No moments survive from a start with parallel spins."]}, "run_times": {"relaxation_and_ground_state": ["The learned potential PET-MAD, first guess at the structure, which DFT may not use (6 atoms): 18 s on 4 vCPUs (AMD EPYC).", "Our DFT code, r²SCAN single point, 7 runs (6 atoms): from 11 s to 17 s (both of those: 280 k-points, light settings) on 4 vCPUs (Intel Xeon), summing to 1.8 min.", "Our DFT code, r²SCAN single point, 10 runs: from 6 s (6 atoms, 280 k-points, spin-polarised, light settings) to 20 s (12 atoms, 140 k-points, spin-polarised, light settings) on 16 vCPUs, summing to 2.1 min.", "Our DFT code, r²SCAN relaxation, 5 runs (6 atoms): from 8 s (112 k-points, 7 steps) to 3.9 min (648 k-points, 17 steps) on 16 vCPUs, summing to 5.2 min.", "Our DFT code, r²SCAN single point with band energies (6 atoms, 336 k-points, bands at 805 k-points): 15 s on 16 vCPUs (Intel Xeon).", "Our DFT code, r²SCAN single point with density of states (6 atoms, 144 k-points, 1,152-point k-mesh for the density of states): 12 s on 16 vCPUs (Intel Xeon).", "Our DFT code, r²SCAN+SOC single point with density of states (6 atoms, 144 k-points, 1,152-point k-mesh for the density of states): 26 s on 16 vCPUs (Intel Xeon).", "Together these used 2.3 vCPU-hours."]}}